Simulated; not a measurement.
{"formula": "PtSn2Bi2Se2", "space_group": "C2/m", "property": "plasma frequency and Fermi velocity", "method": {"name": "r²SCAN+rVV10", "program": "The DFT code and BoltzTraP2 26.3.1", "known_error": "In our tests on 28 metals, its plasma frequencies missed the measured ones by 13% in the median and were mostly too high, most of all in the magnets Fe and FeSn, at 1.7 and 2.6 times the measured."}, "notes": ["BoltzTraP2 interpolated the bands from 796 irreducible k-points. The sums over the Fermi surface are at 300 K, without spin–orbit coupling. The plasma frequency is Drude's, unscreened. All electrons are taken to have one mean free path λ, which isn't calculated. Correlations that make electrons heavier are left out."], "values": {"plasma_frequency_eV": 3.29, "rms_fermi_velocity_1e5_m_per_s": 5.13, "resistivity_times_mean_free_path_1e-16_ohm_m2": 25.0, "lowest_plasma_frequency_eV": 2.13, "highest_plasma_frequency_eV": 3.92, "resistivity_times_mean_free_path_along_best_axis_1e-16_ohm_m2": 18.0, "resistivity_times_mean_free_path_along_worst_axis_1e-16_ohm_m2": 57.2}, "structure": {"cell": {"a": 12.469, "b": 4.005, "c": 9.196, "beta": 124.51}, "sites": [["Pt", "2a", 0, 0, 0], ["Sn", "4i", 0.257, 0, 0.1547], ["Bi", "4i", 0.4508, 0, 0.7642], ["Se", "4i", 0.1704, 0, 0.6041]], "relaxed_in": "r²SCAN+rVV10", "starting_structure": "a calculated one from the Alexandria database"}, "ground_state": {"method": "r²SCAN+rVV10", "program": "dft", "energy_above_hull_meV_per_atom": 112, "magnetic_order": "none"}, "notes_on_the_results": {"notes": ["The plasma frequency is 3.92 eV along b, 3.55 normal to the bc plane and 2.13 along c, with a root mean square of 3.29. On their own k-mesh, these sums have 0.43 states per eV and atom at the Fermi level.", "The resistivity times λ is 18.0 × 10⁻¹⁶ Ω m² along b, 21.4 at 2° from the normal to the bc plane and 57.2 at 2° from c, with a harmonic mean of 25.0.", "The remaining notes are on the crystal's structure and ground state.", "Spin–orbit coupling takes the ground state's density of states at the Fermi level from 0.42 to 0.56 per eV per atom."]}, "run_times": {"this_property": ["r²SCAN+rVV10 single point with band energies, 5 runs (7 atoms, 240 k-points): from 9 s (bands at 119 k-points) to 33 s (bands at 320 k-points) on 16 vCPUs, summing to 95 s.", "BoltzTraP2, band interpolation and Boltzmann transport, 3 runs (7 atoms, 4 bands): from 4 s (119 irreducible k-points) to 5 s (796 irreducible k-points) on 4 vCPUs (Intel Xeon), summing to 14 s.", "Together these used 26 vCPU-minutes."]}}